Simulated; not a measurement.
{"material": "amorphous Y₀.₈Ga₀.₂O₁.₅ on monolayer MoS₂", "family": "amorphous insulators on monolayer channels", "design": {"channel": "MoS2", "host": "Y", "guest": "Ga", "share": 0.2, "nitrogen": 0}, "what": "one periodic stack of amorphous Y₀.₈Ga₀.₂O₁.₅ and monolayer MoS₂, with two interfaces", "formula": "Ga9Mo12Y37H8O73S24", "method": "A stack is periodic, with one perfect trigonal prismatic sheet of 12 formula units between the two faces of a film of the insulator. The film was melted and quenched alone by the learned potential PET-MAD, with every mass set to 25 u, and four hydrogens on each face, which extra anions balance (two H₂O in an oxide). Restraints kept it within 21 Å, the anions apart, and each hydrogen on an anion near its face. That potential, with D3's dispersion, laid the sheet on the film and set the stack's height. Then r²SCAN+rVV10 relaxed its atoms for up to about eight steps at Γ, and r²SCAN at one other k-point lined up the sheet and the film's middle by the potentials at their atoms. The insulator's edges are medians over 6 cells of the glass alone, which PET-MAD quenched and r²SCAN relaxed. They are from PBE0 with 1/ε∞ of exact exchange, in one snapshot of PET-MAD's zero-point and 300 K vibrations. The sheet is cut from the 2H crystal, as r²SCAN+rVV10 relaxes that. Its edges are the free sheet's in HSE06, each moved as spin–orbit coupling moves r²SCAN's. The code is our DFT code, but for the crystal, the spin–orbit shifts and the glass's ε∞, which are VASP's.", "check_against_measurements": {"summary": "This method failed its check, against 20 barriers for holes by photoemission on MoS₂ and WS₂ of one or more layers. A change of insulator was 1.31 eV off (root mean square), where 0.5 was allowed and predicting no change gives 1.28. The values were 1.0 eV off, and the worst, one each of TiO₂ and ZnO, 2.5 eV. Three changes of channel on silica were 0.95 eV off, against 0.57. Six conduction edges by internal photoemission were from 0.4 eV too low to 1.4 eV too high. These figures are from before hydrogen was tethered to the anions in the melt. The channel's gap, which the barrier for electrons subtracts, is unchecked, as are the density, the permittivity and the bonds.", "properties": {}}, "caveats": ["The barriers rest on the dipoles of the film's faces, which the potential and the assumed amount of hydrogen set, and the standard errors leave that out. The potential feels no long-range field, and nothing keeps a film unpolarised. So a stack's barriers are for the film's middle, between faces whose own can differ by 2 eV. An insulator that is grown on a sheet may meet it quite differently, and its screening of the sheet's gap isn't included.", "A stack has a gap if r²SCAN gives it over 0.3 eV at its one k-point. The others are averaged in, and the mean is unsound if they are the majority.", "By our own rule, a cell is partly crystallised if its cations' strongest Bragg peak is over half a perfect crystal's. Glassy ones have 0.15 to 0.4 of it, and some lie between.", "The hybrid's gaps of these glasses can miss those of real films by about 2 eV either way. Silica's is 9.9 eV against a measured 8.9 (Afanas'ev and Stesmans, 2000).", "The quick quench leaves defects in some films, such as molecules of water, or silicon with under four anions."], "this_stack": {"electron_barrier_ev": 2.695, "hole_barrier_ev": 0.752, "r2scan_gap_at_one_k_point_ev": 1.12}, "mean_of_all_stacks": {"electron_barrier_ev": 3.084, "hole_barrier_ev": 0.362, "percent_with_a_gap": 100.0}, "partly_crystallised": false, "strongest_bragg_peak_of_the_cations": 0.291, "closest_pair_across_without_hydrogen": {"atoms": "S–O", "angstrom": 2.94}, "hydrogens_on_no_anion": 0, "oxygens_with_two_or_more_hydrogens": 0, "quench_ps": 14.4, "structure_from_learned_potential": {"lattice_angstrom": [[11.0, 0.0, 0.0], [-5.5, 9.526, 0.0], [0.0, 0.0, 25.809]], "sites_fractional": [["Mo", 0.1626, 0.6657, 0.0569], ["S", 0.8308, 0.3311, 0.995], ["S", 0.8259, 0.3319, 0.1142], ["Mo", 0.3296, 0.9976, 0.0553], ["S", 0.9989, 0.666, 0.9952], ["S", 0.9948, 0.6654, 0.116], ["Mo", 0.1632, 0.1639, 0.056], ["S", 0.8306, 0.8308, 0.9947], ["S", 0.8307, 0.8323, 0.1155], ["Mo", 0.3314, 0.4984, 0.0572], ["S", 0.9984, 0.166, 0.9955], ["S", 0.9954, 0.1621, 0.1164], ["Mo", 0.4973, 0.8304, 0.0558], ["S", 0.161, 0.4966, 0.9992], ["S", 0.1624, 0.4978, 0.1173], ["Mo", 0.4975, 0.3314, 0.0557], ["S", 0.1641, 0.9989, 0.9952], ["S", 0.1633, 0.9973, 0.1156], ["Mo", 0.6643, 0.6655, 0.0553], ["S", 0.33, 0.3325, 0.9964], ["S", 0.3297, 0.3301, 0.1164], ["Mo", 0.832, 0.9977, 0.0546], ["S", 0.4959, 0.6634, 0.9959], ["S", 0.4992, 0.6658, 0.1168], ["Mo", 0.6623, 0.1634, 0.0544], ["S", 0.3292, 0.8295, 0.9957], ["S", 0.331, 0.8323, 0.1162], ["Mo", 0.8307, 0.4999, 0.0545], ["S", 0.4955, 0.1641, 0.9947], ["S", 0.4969, 0.1636, 0.1153], ["Mo", 0.997, 0.8317, 0.0552], ["S", 0.6632, 0.4985, 0.9948], ["S", 0.6666, 0.5008, 0.1148], ["Mo", 0.9945, 0.3287, 0.0568], ["S", 0.6633, 0.9963, 0.9946], ["S", 0.6675, 0.999, 0.1144], ["Y", 0.9256, 0.3962, 0.7847], ["Y", 0.2721, 0.4394, 0.8212], ["Y", 0.1575, 0.8004, 0.5962], ["O", 0.1124, 0.9777, 0.3355], ["Y", 0.0013, 0.0839, 0.5746], ["O", 0.3175, 0.9244, 0.3053], ["O", 0.0207, 0.7748, 0.6922], ["Y", 0.3109, 0.5653, 0.3952], ["Ga", 0.3041, 0.0541, 0.3472], ["O", 0.0421, 0.5048, 0.7076], ["O", 0.3144, 0.0613, 0.6057], ["Y", 0.6682, 0.1438, 0.359], ["O", 0.4938, 0.6878, 0.7036], ["O", 0.8655, 0.332, 0.6383], ["O", 0.7665, 0.358, 0.3975], ["O", 0.4077, 0.1447, 0.7673], ["O", 0.8604, 0.1965, 0.728], ["Ga", 0.2744, 0.439, 0.5819], ["Y", 0.4847, 0.4746, 0.5057], ["O", 0.4406, 0.4964, 0.3558], ["Y", 0.1095, 0.7565, 0.3337], ["O", 0.7002, 0.2661, 0.8079], ["O", 0.2135, 0.8952, 0.5125], ["O", 0.8113, 0.8398, 0.7431], ["O", 0.6886, 0.2199, 0.5565], ["Y", 0.2541, 0.0488, 0.8333], ["O", 0.3487, 0.872, 0.7592], ["O", 0.8685, 0.1987, 0.3193], ["O", 0.0777, 0.4071, 0.3931], ["O", 0.4926, 0.6655, 0.2616], ["Y", 0.9564, 0.767, 0.7865], ["Y", 0.5755, 0.386, 0.3598], ["Y", 0.7554, 0.4478, 0.2505], ["Ga", 0.9498, 0.4559, 0.4182], ["Ga", 0.7403, 0.1611, 0.6704], ["O", 0.1603, 0.3145, 0.2886], ["Y", 0.0389, 0.4186, 0.3018], ["O", 0.2879, 0.259, 0.8649], ["O", 0.2695, 0.4977, 0.6468], ["O", 0.0862, 0.3256, 0.566], ["O", 0.5316, 0.3959, 0.2202], ["Y", 0.6712, 0.3041, 0.4797], ["O", 0.2254, 0.9053, 0.4081], ["O", 0.9387, 0.6096, 0.5957], ["Ga", 0.3521, 0.7107, 0.5187], ["Y", 0.062, 0.3254, 0.6773], ["O", 0.468, 0.1446, 0.3901], ["O", 0.9659, 0.5723, 0.2873], ["O", 0.3953, 0.6721, 0.8046], ["O", 0.7682, 0.7131, 0.8375], ["Y", 0.7662, 0.0789, 0.25], ["O", 0.8555, 0.9542, 0.2745], ["Ga", 0.0891, 0.801, 0.4561], ["O", 0.0133, 0.107, 0.6585], ["Y", 0.9006, 0.8756, 0.6679], ["Y", 0.6074, 0.7283, 0.7856], ["Y", 0.5413, 0.2776, 0.6045], ["Y", 0.8034, 0.6901, 0.5578], ["O", 0.3885, 0.3585, 0.584], ["O", 0.4925, 0.4825, 0.7768], ["Y", 0.4126, 0.9777, 0.4564], ["O", 0.6278, 0.4758, 0.44], ["O", 0.1752, 0.6362, 0.5474], ["O", 0.5673, 0.1435, 0.6772], ["Y", 0.5199, 0.7788, 0.6262], ["O", 0.7435, 0.7859, 0.3911], ["Y", 0.3874, 0.4381, 0.2741], ["O", 0.6118, 0.9345, 0.3184], ["O", 0.9134, 0.7512, 0.4775], ["Ga", 0.2733, 0.0856, 0.5364], ["O", 0.6886, 0.9523, 0.8087], ["O", 0.6051, 0.4166, 0.6769], ["O", 0.6657, 0.4529, 0.5439], ["Y", 0.6855, 0.7551, 0.3085], ["Y", 0.9589, 0.4366, 0.5632], ["O", 0.7077, 0.7446, 0.6205], ["Y", 0.4182, 0.8139, 0.276], ["O", 0.7006, 0.0082, 0.6275], ["O", 0.2852, 0.5642, 0.8937], ["Ga", 0.6735, 0.0482, 0.5582], ["O", 0.4964, 0.8926, 0.5447], ["Y", 0.348, 0.0002, 0.6965], ["O", 0.8295, 0.5297, 0.7607], ["O", 0.1276, 0.5631, 0.8054], ["O", 0.3194, 0.8061, 0.6528], ["Y", 0.2677, 0.7433, 0.853], ["O", 0.6893, 0.5564, 0.3033], ["O", 0.0693, 0.0042, 0.7876], ["Y", 0.7447, 0.9408, 0.45], ["Y", 0.9014, 0.0547, 0.7809], ["O", 0.4036, 0.977, 0.8642], ["O", 0.889, 0.319, 0.2274], ["Ga", 0.7458, 0.6686, 0.4399], ["O", 0.6574, 0.7067, 0.4948], ["O", 0.0318, 0.6444, 0.4119], ["O", 0.0121, 0.264, 0.8296], ["O", 0.9445, 0.0945, 0.4155], ["O", 0.6494, 0.2746, 0.299], ["O", 0.4172, 0.6098, 0.5554], ["O", 0.9965, 0.8852, 0.5865], ["O", 0.38, 0.7514, 0.4496], ["O", 0.1516, 0.1398, 0.5126], ["O", 0.6413, 0.0684, 0.4432], ["O", 0.5479, 0.9832, 0.218], ["O", 0.9179, 0.3729, 0.4833], ["Y", 0.0142, 0.1037, 0.3313], ["O", 0.4463, 0.1788, 0.5035], ["Y", 0.8805, 0.541, 0.6781], ["O", 0.2384, 0.6371, 0.3239], ["Y", 0.5501, 0.0408, 0.8041], ["O", 0.3815, 0.2326, 0.307], ["Y", 0.4246, 0.467, 0.695], ["Y", 0.5984, 0.3604, 0.7649], ["O", 0.8255, 0.0496, 0.5248], ["O", 0.2196, 0.3881, 0.7389], ["O", 0.2901, 0.4332, 0.4649], ["O", 0.1152, 0.8158, 0.844], ["Y", 0.0693, 0.27, 0.4675], ["Y", 0.2704, 0.6588, 0.7286], ["H", 0.4911, 0.3403, 0.1896], ["H", 0.9335, 0.3479, 0.194], ["H", 0.5125, 0.029, 0.196], ["H", 0.4428, 0.2201, 0.2829], ["H", 0.2422, 0.5183, 0.9257], ["H", 0.9903, 0.2501, 0.866], ["H", 0.7626, 0.6881, 0.8734], ["H", 0.3162, 0.2838, 0.9004]]}, "structure_after_r2scan": {"lattice_angstrom": [[11.0, 0.0, 0.0], [-5.5, 9.526, 0.0], [0.0, 0.0, 25.809]], "sites_fractional": [["Mo", 0.1156, 0.703, 0.0494], ["S", 0.7848, 0.3707, 0.9876], ["S", 0.7799, 0.3689, 0.109], ["Mo", 0.2825, 0.035, 0.0474], ["S", 0.9501, 0.7029, 0.9878], ["S", 0.9482, 0.7031, 0.1093], ["Mo", 0.1174, 0.2028, 0.0486], ["S", 0.783, 0.8689, 0.9871], ["S", 0.7826, 0.8699, 0.1085], ["Mo", 0.2834, 0.5365, 0.0493], ["S", 0.9512, 0.2048, 0.9879], ["S", 0.9491, 0.2003, 0.1088], ["Mo", 0.4501, 0.8694, 0.0477], ["S", 0.1147, 0.5359, 0.9901], ["S", 0.1159, 0.5361, 0.1102], ["Mo", 0.45, 0.3696, 0.0482], ["S", 0.1159, 0.0362, 0.9873], ["S", 0.117, 0.0354, 0.1085], ["Mo", 0.6161, 0.7033, 0.048], ["S", 0.2831, 0.3707, 0.9886], ["S", 0.2843, 0.3691, 0.1095], ["Mo", 0.7831, 0.0359, 0.0473], ["S", 0.4481, 0.7011, 0.9877], ["S", 0.451, 0.7047, 0.1092], ["Mo", 0.6165, 0.2027, 0.0469], ["S", 0.2813, 0.8666, 0.9874], ["S", 0.2846, 0.8706, 0.1087], ["Mo", 0.7828, 0.5367, 0.0482], ["S", 0.449, 0.2027, 0.9868], ["S", 0.4494, 0.2008, 0.1076], ["Mo", 0.9495, 0.8694, 0.0481], ["S", 0.6164, 0.5364, 0.9874], ["S", 0.6162, 0.5373, 0.1083], ["Mo", 0.9486, 0.369, 0.0495], ["S", 0.6164, 0.0354, 0.9863], ["S", 0.6178, 0.0376, 0.1069], ["Y", 0.9467, 0.388, 0.786], ["Y", 0.2966, 0.4352, 0.8211], ["Y", 0.1687, 0.7948, 0.6012], ["O", 0.1206, 0.9631, 0.3365], ["Y", 0.0033, 0.0757, 0.5823], ["O", 0.3269, 0.909, 0.3084], ["O", 0.0391, 0.7652, 0.6907], ["Y", 0.3157, 0.5478, 0.3991], ["Ga", 0.3117, 0.0385, 0.35], ["O", 0.0651, 0.5012, 0.7069], ["O", 0.3248, 0.0517, 0.6091], ["Y", 0.6791, 0.1306, 0.3635], ["O", 0.5203, 0.6957, 0.7093], ["O", 0.8779, 0.3279, 0.6384], ["O", 0.7764, 0.3453, 0.4007], ["O", 0.4411, 0.1404, 0.7703], ["O", 0.8801, 0.2019, 0.7276], ["Ga", 0.2945, 0.4351, 0.5873], ["Y", 0.4907, 0.4572, 0.5082], ["O", 0.4424, 0.4746, 0.3592], ["Y", 0.1194, 0.7412, 0.3376], ["O", 0.7247, 0.2635, 0.813], ["O", 0.2219, 0.8872, 0.516], ["O", 0.8361, 0.8266, 0.7465], ["O", 0.6934, 0.2042, 0.5587], ["Y", 0.2779, 0.0407, 0.8332], ["O", 0.3593, 0.863, 0.7648], ["O", 0.8779, 0.1868, 0.3209], ["O", 0.0838, 0.3881, 0.3937], ["O", 0.5029, 0.6505, 0.2651], ["Y", 0.9803, 0.7594, 0.7874], ["Y", 0.581, 0.3697, 0.3639], ["Y", 0.762, 0.4313, 0.2544], ["Ga", 0.9605, 0.4403, 0.4212], ["Ga", 0.7595, 0.1542, 0.6696], ["O", 0.1703, 0.3015, 0.2888], ["Y", 0.0487, 0.4049, 0.3038], ["O", 0.3135, 0.2536, 0.8643], ["O", 0.3078, 0.515, 0.6501], ["O", 0.1018, 0.32, 0.5812], ["O", 0.545, 0.386, 0.2187], ["Y", 0.6816, 0.2939, 0.4839], ["O", 0.2333, 0.8938, 0.4111], ["O", 0.9507, 0.6027, 0.5969], ["Ga", 0.3651, 0.7018, 0.5209], ["Y", 0.0861, 0.3275, 0.6775], ["O", 0.477, 0.1304, 0.3923], ["O", 0.972, 0.5566, 0.2909], ["O", 0.4228, 0.6692, 0.8125], ["O", 0.793, 0.7048, 0.8404], ["Y", 0.7686, 0.0641, 0.2541], ["O", 0.8629, 0.9426, 0.2755], ["Ga", 0.0997, 0.7867, 0.4598], ["O", 0.0123, 0.089, 0.6689], ["Y", 0.9052, 0.8533, 0.669], ["Y", 0.6342, 0.7304, 0.7899], ["Y", 0.5553, 0.2662, 0.608], ["Y", 0.8115, 0.677, 0.5596], ["O", 0.4044, 0.3509, 0.5888], ["O", 0.5162, 0.4823, 0.7792], ["Y", 0.4208, 0.9683, 0.4599], ["O", 0.6344, 0.4614, 0.4426], ["O", 0.191, 0.6317, 0.5515], ["O", 0.5826, 0.1274, 0.6756], ["Y", 0.5276, 0.7667, 0.6287], ["O", 0.7506, 0.7692, 0.3927], ["Y", 0.3995, 0.4225, 0.277], ["O", 0.6217, 0.9218, 0.3214], ["O", 0.9217, 0.7333, 0.4792], ["Ga", 0.2808, 0.0777, 0.5405], ["O", 0.7233, 0.9589, 0.8039], ["O", 0.6245, 0.4062, 0.6815], ["O", 0.676, 0.4405, 0.5461], ["Y", 0.6968, 0.7427, 0.3104], ["Y", 0.98, 0.4352, 0.5654], ["O", 0.7076, 0.7174, 0.6243], ["Y", 0.4261, 0.7962, 0.2806], ["O", 0.7282, 0.0008, 0.6268], ["O", 0.2679, 0.5367, 0.8967], ["Ga", 0.6869, 0.0372, 0.559], ["O", 0.5098, 0.8813, 0.5471], ["Y", 0.3661, 0.9923, 0.7001], ["O", 0.853, 0.5223, 0.7624], ["O", 0.1507, 0.5587, 0.8041], ["O", 0.3377, 0.802, 0.6563], ["Y", 0.2868, 0.7378, 0.8534], ["O", 0.689, 0.5372, 0.3055], ["O", 0.1005, 0.998, 0.7846], ["Y", 0.7514, 0.9238, 0.4523], ["Y", 0.9355, 0.0536, 0.7709], ["O", 0.4291, 0.9715, 0.8672], ["O", 0.8849, 0.3017, 0.2263], ["Ga", 0.754, 0.6536, 0.4422], ["O", 0.667, 0.6948, 0.4965], ["O", 0.0484, 0.6297, 0.4157], ["O", 0.0409, 0.2546, 0.8258], ["O", 0.9505, 0.0772, 0.4161], ["O", 0.6543, 0.2548, 0.3012], ["O", 0.4301, 0.5983, 0.5552], ["O", 0.0007, 0.8775, 0.5891], ["O", 0.3876, 0.7396, 0.4515], ["O", 0.1564, 0.1325, 0.5203], ["O", 0.6491, 0.0539, 0.4464], ["O", 0.5511, 0.9567, 0.2179], ["O", 0.9326, 0.3591, 0.4866], ["Y", 0.0238, 0.0906, 0.3323], ["O", 0.4517, 0.1716, 0.5053], ["Y", 0.8949, 0.5285, 0.6793], ["O", 0.2453, 0.6218, 0.3266], ["Y", 0.5781, 0.0399, 0.8067], ["O", 0.3912, 0.2159, 0.3085], ["Y", 0.4593, 0.4756, 0.6968], ["Y", 0.6224, 0.3598, 0.7701], ["O", 0.8429, 0.0461, 0.5244], ["O", 0.2462, 0.3877, 0.7387], ["O", 0.2931, 0.4155, 0.4677], ["O", 0.1347, 0.8113, 0.8478], ["Y", 0.072, 0.2466, 0.4698], ["Y", 0.2915, 0.6539, 0.7303], ["H", 0.5003, 0.3172, 0.1918], ["H", 0.9287, 0.3277, 0.1927], ["H", 0.5129, 0.0136, 0.206], ["H", 0.4591, 0.2036, 0.2878], ["H", 0.176, 0.4746, 0.9104], ["H", 0.022, 0.2236, 0.8614], ["H", 0.7948, 0.6783, 0.8757], ["H", 0.3704, 0.2888, 0.8951]]}, "definitions": "The barrier for holes is the channel's valence edge less the insulator's, and that for electrons is the insulator's conduction edge less the channel's. By our own rule, the glass's valence edge passes over one filled level for every 20 anions, which in oxides usually puts it 0.2 to 0.7 eV under the highest, and with nitrogen can put it further. Its conduction edge passes over up to as many empty levels that are spread over fewer than ten atoms.", "run_times": ["r²SCAN and HSE06 on the channel in our DFT code, 2 runs (3 to 12 atoms): 8 to 30 s each on 16 vCPUs (AMD EPYC, Intel Xeon).", "melt, quench and vibrations of the glass with PET-MAD, 6 runs (100 atoms): 1,269 to 1,953 s each on 4 vCPUs (AMD EPYC).", "r²SCAN relaxation of the glass in our DFT code, 6 runs (100 atoms): 99 to 642 s each on 16 vCPUs (AMD EPYC, Intel Xeon).", "levels of the glass in our DFT code, once with HSE06 and twice with dielectric-dependent PBE0, 6 runs (100 atoms): 203 to 307 s each on 16 vCPUs (AMD EPYC).", "melt and quench of the film with PET-MAD, 16 runs (127 atoms): 789 to 1,970 s each on 4 vCPUs (AMD EPYC, Intel Xeon).", "relaxation of the sheet on the film with PET-MAD and D3, 16 runs (163 atoms): 282 to 699 s each on 4 vCPUs (AMD EPYC, Intel Xeon).", "r²SCAN+rVV10 relaxation of the stack in our DFT code, 16 runs (163 atoms): 71 to 140 s each on 16 vCPUs (AMD EPYC)."]}